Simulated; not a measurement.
{"material": "amorphous SiO₂/largely crystalline HfO₂ with an oxide layer of 50% Al and 50% Dy", "family": "dipole layers between amorphous silica and largely crystalline hafnia", "design": {"dopant": "Al", "codopant": "Dy", "share": 50}, "added_cations_1e14_per_cm2": {"Al": 3.63, "Dy": 3.63}, "method": "Learned potentials made this structure. NEP89 quenched the two films, and PET-MAD relaxed them, and then, with every mass set to 25 u, melted the middle of the stack at 5000 K, held it at 3200 K for 4.5 ps, cooled it to 1400 K in 9 ps and then to 100 K, and relaxed it. r²SCAN in our DFT code at 500 eV (PAW, Γ point, dipole correction) then relaxed it for up to 12 steps, towards 0.12 eV/Å. Atoms tagged 0 stayed where the potentials put them, and those tagged 2 moved as one body. The undoped stacks' and crystalline oxides' values were calculated beforehand in our DFT code, with the same PAW files. A threshold shift is the vacuum step of a blank, which is the same stack with a layer of HfO₂, less this stack's. The learned potential is poor for open 4f shells, so it melted Y in place of Dy, and only the DFT relaxation tells the two apart. There Dy is trivalent, with its 4f electrons held in the core, so their levels are left out of the gap.", "check_against_measurements": "This method missed its check: for six elements, differences between mean shifts were 0.32 V off, where 0.25 was allowed and predicting no change gives 0.44. That supports a large change's direction, and not its size. The other quantities are unchecked. Measured with Al alone, in other stacks: +40 mV for each 10¹⁴/cm² (Suarez-Segovia et al., IEEE Electron Device Letters), and +0.12 V for 0.56 nm of its oxide (Zheng et al., IEEE Transactions on Electron Devices, 2022). Measured with Dy alone, in other stacks: about −0.25 V from a 1 nm cap, of which an unknown share reached the interface (Van Elshocht et al., Journal of Vacuum Science and Technology B 27, 209, 2009).", "limits": "There is no silicon channel, gate metal or fixed charge, and the layer was put at the interface by hand. The potentials have no explicit long-range electrostatics. PET-MAD's energies favour large dipoles more than r²SCAN's do, so it probably exaggerates differences between layers. The slab's free faces can set its gap. The melt's height is fixed by an assumed volume for each oxide, which the added thickness mostly repeats.", "note": "This is one small glass. Its step scatters from glass to glass by 0.6 to 1.2 V, depending on the layer, so only the mean of many is a prediction. A state's shares are as our DFT code divides it among the atoms, and another division would give other shares.", "caution": "Some of these results are doubtful; see the notes after them.", "zero_of_the_shifts": "The blank only adds HfO₂ to HfO₂, which should shift nothing, yet its vacuum step lies 0.26 ± 0.05 V from that of the stack with no layer, for an unknown cause. So the zero of these shifts is unsure by about that much, and those from the blank were mostly more negative than the measured ones. This layer's mean shift is negative from the blank and positive from the stack with no layer, so the calculation doesn't show which way it moves a threshold.", "threshold_shift_of_all_cells_V": {"mean": -0.203, "standard_error": 0.077, "cells": 127, "mean_from_the_stack_with_no_layer": 0.067}, "r2SCAN": {"vacuum_step_hafnia_less_silica_eV": -1.149, "slab_gap_eV": 4.099, "highest_filled_state_shares": {"O": 0.95, "Si": 0.01, "Hf": 0.03, "Al": 0.0, "Dy": 0.0}, "lowest_empty_state_shares": {"O": 0.4, "Si": 0.0, "Hf": 0.59, "Al": 0.0, "Dy": 0.0}, "threshold_shift_V": -0.411, "largest_force_left_eV_per_angstrom": 0.074, "dopants": {"Al": {"effective_coordination_number": 4.02, "oxygen_bond_angstrom": 1.792, "share_of_its_oxygens_on_Si": 0.57, "share_of_its_oxygens_on_Hf": 0.43}, "Dy": {"effective_coordination_number": 4.45, "oxygen_bond_angstrom": 2.226, "share_of_its_oxygens_on_Si": 0.47, "share_of_its_oxygens_on_Hf": 0.79}}, "Si_O_Si_bridges": 39, "oxygens_on_one_Si": 18, "O_O_bonds": 0}, "structure_from_the_learned_potentials": {"cell_angstrom": [10.5, 10.5, 29.0], "elements": "O O Si O O O O Si Si O O Si O O O Si O O Si Si Si O O Si O O O Si O O Si Si O O O O O Si Si O O O Si Si O O Si O O Si O O O O O O O O O Si O Si Si O O O O Si Si O O Si O Hf O Hf O Hf Hf O O Hf Hf O O O O Hf O O O O O O O Hf O Hf O Hf O Hf O O Hf O O Hf O O O Hf O Hf O O O O O Hf O O O Hf O O O O Hf Hf O Hf Hf Hf O O O Hf O O O O O Hf O O O O Al Dy O O O O Dy O O Al Dy Al Dy O O Al", "tags": "01110100010100111001001000001100110001001010111011101010000110101111011111221112112122221122211211111212211122222222111112111212122112122221122211111111111111111111", "positions_angstrom": [[2.293, 9.936, 7.255], [7.098, 10.04, 10.84], [5.04, 6.78, 14.268], [2.979, 5.542, 11.051], [10.026, 10.475, 7.46], [9.915, 8.104, 11.525], [7.614, 9.796, 6.152], [3.198, 8.731, 6.661], [0.568, 2.601, 8.728], [6.41, 2.041, 11.398], [9.346, 1.275, 5.363], [5.289, 1.915, 10.24], [1.461, 1.271, 8.736], [9.196, 4.045, 5.495], [4.906, 9.213, 17.713], [6.335, 6.653, 9.782], [6.299, 7.081, 16.873], [6.15, 9.936, 8.307], [1.002, 10.329, 8.155], [10.41, 2.384, 15.275], [3.392, 6.002, 7.537], [3.493, 7.612, 7.814], [9.571, 6.453, 14.62], [0.441, 7.893, 5.861], [5.853, 1.203, 6.346], [0.282, 7.858, 7.502], [1.754, 5.787, 7.604], [6.083, 5.442, 6.803], [7.899, 6.775, 10.299], [4.718, 0.348, 10.259], [0.398, 6.431, 8.313], [9.341, 2.633, 6.284], [5.517, 5.466, 10.551], [4.209, 3.121, 10.47], [2.081, 8.043, 5.589], [0.166, 2.857, 7.186], [4.703, 9.292, 6.179], [4.09, 4.717, 10.152], [6.062, 10.117, 6.691], [10.09, 9.16, 5.279], [3.862, 6.685, 17.582], [6.029, 2.026, 8.806], [2.69, 6.719, 12.187], [9.2, 10.286, 6.055], [0.83, 9.417, 9.535], [1.103, 3.933, 9.498], [0.786, 8.984, 11.101], [9.614, 5.577, 7.717], [0.73, 10.391, 11.958], [4.867, 7.809, 16.886], [9.93, 2.266, 9.967], [6.267, 6.156, 8.246], [4.109, 7.038, 12.931], [4.55, 5.86, 6.336], [2.119, 8.118, 11.509], [10.116, 6.56, 5.349], [7.469, 5.895, 6.029], [5.995, 3.833, 6.806], [8.076, 2.392, 7.264], [5.856, 9.695, 9.871], [6.263, 0.256, 13.306], [9.087, 5.544, 6.14], [7.134, 0.687, 12.041], [3.85, 4.76, 8.507], [9.519, 5.217, 11.589], [9.349, 3.451, 14.683], [5.588, 8.082, 10.028], [0.746, 6.806, 14.564], [6.465, 2.39, 7.289], [8.666, 1.011, 12.304], [0.218, 6.548, 9.862], [9.428, 6.703, 10.848], [6.055, 3.868, 17.345], [7.956, 3.421, 16.547], [4.711, 0.468, 21.711], [8.203, 1.73, 23.29], [4.735, 2.303, 15.379], [8.099, 5.405, 19.299], [5.01, 3.268, 18.896], [6.449, 2.881, 23.719], [1.55, 6.128, 15.77], [3.036, 1.935, 16.462], [9.949, 4.316, 22.188], [9.995, 4.602, 20.082], [4.71, 5.718, 21.706], [9.956, 0.44, 23.664], [1.2, 0.473, 21.707], [4.705, 6.978, 23.287], [9.342, 6.993, 19.61], [7.682, 9.264, 15.449], [9.958, 8.131, 23.717], [8.206, 8.446, 21.904], [4.708, 8.445, 21.899], [6.335, 4.482, 20.046], [8.167, 0.137, 18.527], [4.704, 1.73, 23.29], [3.031, 7.299, 20.062], [4.787, 10.49, 19.364], [4.632, 8.082, 15.271], [4.635, 6.345, 19.733], [6.45, 9.563, 20.129], [1.2, 1.731, 23.289], [10.004, 2.712, 16.855], [1.2, 3.197, 21.897], [1.202, 6.981, 23.284], [1.363, 5.071, 18.207], [8.346, 3.251, 18.692], [7.991, 7.322, 15.942], [6.46, 0.44, 23.662], [4.703, 3.192, 21.895], [2.952, 5.688, 23.649], [9.956, 9.568, 22.191], [8.199, 5.724, 21.707], [2.951, 4.311, 22.185], [8.2, 3.196, 21.899], [1.194, 5.721, 21.704], [3.671, 4.536, 19.72], [6.705, 7.001, 19.493], [9.996, 9.506, 20.113], [8.094, 1.581, 19.828], [2.896, 10.102, 19.918], [2.953, 8.128, 23.715], [6.848, 4.079, 14.975], [8.947, 10.377, 16.622], [6.069, 1.748, 19.793], [6.454, 5.688, 23.663], [8.81, 8.382, 17.458], [6.453, 8.13, 23.721], [0.984, 0.31, 19.322], [6.459, 9.563, 22.193], [8.211, 0.473, 21.709], [0.245, 3.367, 18.615], [8.193, 8.614, 19.379], [6.452, 4.315, 22.19], [1.752, 2.048, 18.321], [9.951, 2.882, 23.717], [2.953, 0.439, 23.658], [8.205, 6.978, 23.291], [2.952, 2.88, 23.715], [3.223, 0.191, 15.503], [7.549, 1.417, 16.287], [1.205, 8.448, 21.893], [9.95, 5.689, 23.659], [2.956, 9.564, 22.19], [0.849, 8.414, 14.57], [8.422, 5.443, 17.249], [1.512, 2.379, 15.134], [6.694, 6.714, 14.095], [5.153, 3.997, 15.73], [1.456, 10.371, 14.291], [1.472, 6.233, 13.164], [3.556, 3.95, 16.9], [0.32, 10.282, 17.564], [10.164, 1.798, 19.855], [0.976, 6.614, 19.723], [10.05, 0.798, 15.032], [0.417, 2.776, 12.294], [10.178, 1.36, 11.595], [8.239, 4.956, 13.58], [2.616, 5.451, 16.951], [5.73, 0.271, 15.281], [4.307, 1.471, 18.077], [4.493, 5.45, 14.984], [0.13, 3.842, 10.979]]}, "structure_after_r2SCAN": {"cell_angstrom": [10.5, 10.5, 29.0], "elements": "O O Si O O O O Si Si O O Si O O O Si O O Si Si Si O O Si O O O Si O O Si Si O O O O O Si Si O O O Si Si O O Si O O Si O O O O O O O O O Si O Si Si O O O O Si Si O O Si O Hf O Hf O Hf Hf O O Hf Hf O O O O Hf O O O O O O O Hf O Hf O Hf O Hf O O Hf O O Hf O O O Hf O Hf O O O O O Hf O O O Hf O O O O Hf Hf O Hf Hf Hf O O O Hf O O O O O Hf O O O O Al Dy O O O O Dy O O Al Dy Al Dy O O Al", "tags": "01110100010100111001001000001100110001001010111011101010000110101111011111221112112122221122211211111212211122222222111112111212122112122221122211111111111111111111", "positions_angstrom": [[2.293, 9.936, 7.255], [7.122, 10.035, 10.772], [5.054, 6.621, 14.087], [2.948, 5.528, 10.938], [10.026, 10.475, 7.46], [9.897, 8.094, 11.5], [7.614, 9.796, 6.152], [3.198, 8.731, 6.661], [0.568, 2.601, 8.728], [6.386, 2.016, 11.399], [9.346, 1.275, 5.363], [5.276, 1.892, 10.231], [1.461, 1.271, 8.736], [9.196, 4.045, 5.495], [4.98, 9.012, 17.512], [6.326, 6.642, 9.784], [6.322, 6.856, 16.662], [6.15, 9.936, 8.307], [1.002, 10.329, 8.155], [10.426, 2.229, 15.05], [3.392, 6.002, 7.537], [3.493, 7.612, 7.814], [9.555, 6.252, 14.427], [0.441, 7.893, 5.861], [5.853, 1.203, 6.346], [0.282, 7.858, 7.502], [1.754, 5.787, 7.604], [6.083, 5.442, 6.803], [7.887, 6.774, 10.289], [4.71, 0.327, 10.249], [0.398, 6.431, 8.313], [9.341, 2.633, 6.284], [5.524, 5.434, 10.542], [4.196, 3.099, 10.459], [2.081, 8.043, 5.589], [0.166, 2.857, 7.186], [4.703, 9.292, 6.179], [4.096, 4.69, 10.132], [6.062, 10.117, 6.691], [10.09, 9.16, 5.279], [3.878, 6.5, 17.371], [6.029, 2.026, 8.806], [2.662, 6.679, 12.08], [9.2, 10.286, 6.055], [0.817, 9.408, 9.514], [1.104, 3.931, 9.488], [0.765, 8.968, 11.073], [9.614, 5.577, 7.717], [0.715, 10.368, 11.933], [4.905, 7.61, 16.695], [9.929, 2.252, 9.949], [6.267, 6.156, 8.246], [4.094, 6.957, 12.794], [4.55, 5.86, 6.336], [2.106, 8.112, 11.471], [10.116, 6.56, 5.349], [7.469, 5.895, 6.029], [5.995, 3.833, 6.806], [8.076, 2.392, 7.264], [5.846, 9.676, 9.861], [6.252, 0.127, 13.21], [9.087, 5.544, 6.14], [7.127, 0.648, 11.996], [3.85, 4.76, 8.507], [9.5, 5.173, 11.492], [9.337, 3.304, 14.514], [5.572, 8.066, 10.02], [0.706, 6.642, 14.412], [6.465, 2.39, 7.289], [8.645, 1.026, 12.257], [0.225, 6.56, 9.855], [9.418, 6.69, 10.825], [6.081, 3.682, 17.152], [7.978, 3.232, 16.341], [4.792, 0.218, 21.468], [8.284, 1.48, 23.047], [4.758, 2.119, 15.191], [8.157, 5.191, 19.083], [5.074, 3.044, 18.706], [6.53, 2.631, 23.476], [1.551, 5.943, 15.572], [3.071, 1.764, 16.281], [10.03, 4.065, 21.944], [10.075, 4.382, 19.855], [4.792, 5.468, 21.462], [10.037, 0.189, 23.421], [1.281, 0.223, 21.463], [4.786, 6.727, 23.044], [9.405, 6.77, 19.375], [7.682, 9.077, 15.277], [10.04, 7.88, 23.474], [8.288, 8.196, 21.66], [4.789, 8.194, 21.655], [6.405, 4.239, 19.825], [8.242, -0.074, 18.318], [4.785, 1.48, 23.047], [3.102, 7.076, 19.869], [4.864, 10.291, 19.159], [4.662, 7.913, 15.096], [4.691, 6.126, 19.513], [6.523, 9.335, 19.894], [1.282, 1.48, 23.045], [10.036, 2.519, 16.64], [1.281, 2.947, 21.654], [1.284, 6.731, 23.04], [1.41, 4.854, 17.978], [8.409, 3.043, 18.48], [8.022, 7.128, 15.756], [6.541, 0.189, 23.418], [4.784, 2.942, 21.652], [3.034, 5.438, 23.406], [10.037, 9.317, 21.947], [8.28, 5.473, 21.463], [3.033, 4.061, 21.941], [8.282, 2.946, 21.656], [1.276, 5.471, 21.46], [3.72, 4.305, 19.516], [6.768, 6.768, 19.269], [10.095, 9.268, 19.86], [8.171, 1.373, 19.615], [2.963, 9.896, 19.669], [3.034, 7.878, 23.472], [6.838, 3.892, 14.788], [8.965, 10.198, 16.394], [6.148, 1.523, 19.581], [6.535, 5.438, 23.42], [8.882, 8.177, 17.231], [6.534, 7.879, 23.477], [1.052, 0.089, 19.067], [6.54, 9.313, 21.949], [8.292, 0.222, 21.465], [0.301, 3.149, 18.39], [8.271, 8.397, 19.152], [6.533, 4.064, 21.946], [1.827, 1.856, 18.121], [10.032, 2.632, 23.474], [3.034, 0.188, 23.414], [8.286, 6.728, 23.048], [3.033, 2.629, 23.472], [3.261, -0.003, 15.378], [7.56, 1.228, 16.129], [1.287, 8.197, 21.65], [10.031, 5.439, 23.416], [3.038, 9.313, 21.947], [0.76, 8.249, 14.475], [8.453, 5.25, 17.035], [1.532, 2.167, 14.952], [6.695, 6.537, 13.872], [5.16, 3.819, 15.537], [1.466, 10.186, 14.228], [1.428, 6.134, 12.993], [3.582, 3.777, 16.675], [0.386, 10.126, 17.278], [10.236, 1.568, 19.621], [1.038, 6.372, 19.503], [10.031, 0.651, 14.798], [0.403, 2.758, 12.269], [10.174, 1.337, 11.579], [8.183, 4.782, 13.396], [2.641, 5.271, 16.73], [5.714, 0.082, 15.191], [4.381, 1.264, 17.861], [4.505, 5.272, 14.765], [0.13, 3.819, 10.957]]}, "notes_on_the_results": {"known_limit": "Where our DFT code holds a lanthanide's 4f shell in the core, it uses pslibrary's PAW files with an added f projector. That projector was set by agreement with VASP, so a repeat in VASP isn't wholly independent. "}, "run_times": ["melt and quench of 2 cells with the learned potential PET-MAD, 64 runs (164 atoms): 2,225 to 6,183 s each on 4 vCPUs (AMD EPYC, Intel Xeon).", "r²SCAN relaxation in our DFT code, 128 runs (164 atoms): 113 to 864 s each on 16 vCPUs (AMD EPYC, Intel Xeon).", "HSE06 single point in our DFT code, 4 runs (164 atoms): 510 to 821 s each on 16 vCPUs (AMD EPYC, Intel Xeon)."]}